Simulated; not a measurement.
{"material": "amorphous SiO₂/largely crystalline HfO₂ with an oxide layer of 50% Ge and 50% Rb, at 3.6×10¹⁴ cations/cm²", "family": "thinner and thicker dipole layers between amorphous silica and largely crystalline hafnia", "design": {"dopant": "Rb", "codopant": "Ge", "share": 50, "cations": 4}, "added_cations_1e14_per_cm2": {"Ge": 1.81, "Rb": 1.81}, "method": "Learned potentials made this structure. NEP89 quenched the two films, and PET-MAD relaxed them, and then, with every mass set to 25 u, melted the middle of the stack at 5000 K, held it at 3200 K for 4.5 ps, cooled it to 1400 K in 9 ps and then to 100 K, and relaxed it. r²SCAN at 500 eV (PAW, Γ point, dipole correction) then relaxed it for up to 12 steps, towards 0.12 eV/Å. Atoms tagged 0 stayed where the potentials put them, and those tagged 2 moved as one body. The undoped stacks' and crystalline oxides' values were calculated beforehand in the DFT code, with the same PAW files. A threshold shift is the vacuum step of a blank, which is the same stack with a layer of HfO₂, less this stack's. The blank's layer has as many cations as this one. What HSE06 adds to the blank is taken from a blank with eight. No cell was tested for whether bonds still join the silica to the hafnia.", "check_against_measurements": "At this dose the method failed its check. With La, Al and Y, mean shifts from the blank were 0.165 V off, where predicting no shift gives 0.166, though the three came out in the measured order. From the stack with no layer, which wasn't the check's zero, they were 0.05 V off. The measured values were interpolated or scaled from other doses, and the other elements and quantities are unchecked at this one. No measured shift was compared for Ge. No measured shift was compared for Rb.", "limits": "There is no silicon channel, gate metal or fixed charge, and the layer was put at the interface by hand. The potentials have no explicit long-range electrostatics. PET-MAD's energies favour large dipoles more than r²SCAN's do, so it probably exaggerates differences between layers. The slab's free faces can set its gap. The melt's height is fixed by an assumed volume for each oxide, which the added thickness mostly repeats.", "note": "This is one small glass. Its step scatters from glass to glass by 0.6 to 1.2 V, depending on the layer, so only the mean of many is a prediction. A state's shares are as the DFT code divides it among the atoms, and another division would give other shares.", "zero_of_the_shifts": "The blank only adds HfO₂ to HfO₂, which should shift nothing, yet its vacuum step lies 0.21 ± 0.05 V from that of the stack with no layer, for an unknown cause. So the zero of these shifts is unsure by about that much, and those from the blank were mostly more negative than the measured ones.", "threshold_shift_of_all_cells_V": {"mean": -0.811, "standard_error": 0.086, "cells": 125, "mean_from_the_stack_with_no_layer": -0.596}, "r2SCAN": {"vacuum_step_hafnia_less_silica_eV": -1.1, "slab_gap_eV": 4.345, "highest_filled_state_shares": {"O": 0.95, "Si": 0.0, "Hf": 0.05, "Ge": 0.0, "Rb": 0.0}, "lowest_empty_state_shares": {"O": 0.53, "Si": 0.02, "Hf": 0.36, "Ge": 0.06, "Rb": 0.02}, "threshold_shift_V": -1.375, "largest_force_left_eV_per_angstrom": 0.093, "dopants": {"Ge": {"effective_coordination_number": 3.87, "oxygen_bond_angstrom": 1.747, "share_of_its_oxygens_on_Si": 0.38, "share_of_its_oxygens_on_Hf": 0.62}, "Rb": {"effective_coordination_number": 6.7, "oxygen_bond_angstrom": 3.063, "share_of_its_oxygens_on_Si": 0.62, "share_of_its_oxygens_on_Hf": 0.62}}, "Si_O_Si_bridges": 45, "oxygens_on_one_Si": 7, "O_O_bonds": 0}, "structure_from_the_learned_potentials": {"cell_angstrom": [10.5, 10.5, 28.0], "elements": "O O O O O O Si Si Si O O O Si O Si Si Si Si O O O O O Si O O O Si O O Si O O O Si O O O Si O O Si O O O O O Si Si O Si O O O O O Si O O Si O Si O Si Si Si O O Si O O O O Hf Hf O Hf Hf O O Hf O O O Hf O O O O O O O Hf O Hf O O O O O Hf Hf O O O Hf Hf Hf O Hf O Hf O O O Hf O Hf O O O O O Hf O O O O O Hf O O Hf O Hf O O O Hf O O Hf Hf O O Ge O Ge O Rb Rb O O", "tags": "110011000000110100011000011101011011011011000001000010111000010101010111122221121222212121222121212221222112111121121212212111122212111111112212111111111", "positions_angstrom": [[0.844, 5.553, 12.164], [2.835, 4.642, 10.038], [2.245, 6.961, 6.021], [9.739, 0.756, 5.234], [1.278, 0.722, 11.638], [6.665, 10.351, 10.457], [4.377, 3.445, 6.802], [8.325, 4.834, 6.582], [2.793, 5.748, 6.949], [3.972, 4.904, 6.17], [1.731, 2.239, 8.872], [9.006, 8.667, 5.562], [3.044, 0.612, 11.459], [2.727, 9.403, 11.659], [6.05, 4.673, 8.81], [7.575, 0.504, 11.634], [5.438, 9.182, 6.638], [8.047, 7.608, 6.359], [8.058, 1.578, 7.005], [2.985, 2.318, 11.203], [3.521, 7.114, 10.826], [2.16, 9.079, 7.771], [0.265, 2.458, 6.811], [9.608, 6.411, 8.593], [4.755, 3.789, 8.362], [7.109, 3.982, 9.856], [2.42, 7.308, 13.166], [0.192, 10.047, 11.405], [3.973, 8.956, 5.963], [8.886, 4.306, 11.906], [6.451, 1.424, 6.882], [9.158, 0.152, 11.464], [3.698, 5.187, 12.624], [10.213, 9.863, 7.441], [10.244, 4.858, 11.176], [0.547, 3.578, 10.632], [1.187, 9.284, 5.364], [5.37, 5.854, 9.658], [5.106, 4.751, 13.359], [9.506, 5.06, 7.695], [9.656, 5.966, 10.146], [2.193, 5.609, 13.087], [5.422, 9.258, 8.281], [1.712, 4.614, 7.421], [3.032, 2.526, 6.688], [6.487, 8.022, 6.232], [5.645, 2.652, 6.17], [3.738, 5.968, 9.726], [9.346, 2.083, 6.145], [3.34, 6.514, 8.262], [2.411, 8.58, 6.235], [6.914, 4.845, 7.429], [4.032, 0.677, 12.8], [8.411, 7.38, 7.968], [0.417, 9.392, 9.932], [0.127, 8.953, 12.684], [2.091, 3.172, 10.2], [0.404, 7.352, 8.364], [8.251, 6.157, 5.645], [1.647, 2.975, 7.443], [6.047, 0.08, 6.079], [3.518, 8.109, 12.077], [5.942, 1.275, 8.415], [7.408, 3.721, 11.427], [10.173, 9.781, 5.82], [5.453, 0.029, 9.351], [8.738, 3.546, 5.661], [4.063, 0.3, 10.115], [0.667, 8.96, 8.385], [4.869, 3.325, 14.038], [8.645, 8.631, 16.929], [4.811, 8.402, 12.981], [2.503, 1.862, 15.208], [2.008, 4.434, 21.234], [9.005, 4.428, 21.24], [0.256, 0.293, 20.942], [0.261, 7.018, 22.335], [7.37, 8.382, 18.503], [5.695, 9.378, 18.965], [7.259, 5.543, 20.955], [5.253, 10.194, 13.908], [7.259, 0.294, 20.949], [5.51, 5.874, 22.766], [0.24, 3.014, 20.751], [3.757, 1.765, 22.335], [6.338, 6.769, 17.482], [2.006, 0.625, 22.752], [4.069, 3.628, 16.732], [5.505, 3.062, 22.719], [0.625, 9.643, 17.821], [2.016, 8.318, 22.698], [3.775, 8.267, 20.746], [0.252, 1.766, 22.334], [3.354, 10.17, 17.422], [3.766, 7.02, 22.334], [0.391, 7.25, 15.001], [9.012, 8.315, 22.712], [8.62, 6.817, 18.882], [2.012, 5.878, 22.758], [2.0, 3.064, 22.701], [5.511, 9.679, 21.23], [10.36, 7.967, 18.662], [9.008, 0.62, 22.76], [3.76, 0.294, 20.94], [5.516, 8.316, 22.71], [9.316, 0.044, 17.261], [5.217, 0.043, 17.371], [5.511, 4.429, 21.242], [5.114, 1.094, 15.5], [3.656, 3.073, 18.589], [2.064, 4.242, 19.155], [7.258, 5.214, 18.502], [5.502, 0.619, 22.758], [5.484, 8.993, 15.718], [1.869, 4.887, 14.448], [7.255, 1.766, 22.342], [2.126, 9.566, 14.874], [9.007, 9.679, 21.233], [5.273, 1.721, 18.545], [9.014, 5.872, 22.764], [3.765, 3.015, 20.753], [10.379, 0.759, 15.814], [3.763, 5.542, 20.95], [1.808, 0.408, 16.444], [9.386, 1.74, 18.436], [5.537, 4.398, 19.165], [7.287, 3.652, 17.3], [8.998, 3.063, 22.718], [7.253, 3.012, 20.757], [2.009, 9.684, 21.226], [8.911, 9.553, 19.208], [0.257, 5.54, 20.949], [5.057, 7.039, 15.935], [1.946, 1.958, 18.028], [0.342, 3.259, 18.492], [8.938, 4.19, 19.175], [7.031, 10.416, 13.066], [5.594, 5.902, 14.408], [1.375, 5.88, 16.201], [3.259, 6.593, 16.275], [0.255, 8.265, 20.749], [7.263, 7.02, 22.341], [7.375, 2.247, 18.616], [7.265, 8.264, 20.752], [7.428, 2.13, 11.703], [4.069, 2.554, 15.358], [0.378, 4.265, 16.824], [1.176, 8.452, 14.016], [1.065, 6.71, 17.97], [0.223, 2.516, 13.753], [8.211, 7.726, 13.853], [7.319, 0.561, 17.415], [6.301, 4.533, 12.285]]}, "structure_after_r2SCAN": {"cell_angstrom": [10.5, 10.5, 28.0], "elements": "O O O O O O Si Si Si O O O Si O Si Si Si Si O O O O O Si O O O Si O O Si O O O Si O O O Si O O Si O O O O O Si Si O Si O O O O O Si O O Si O Si O Si Si Si O O Si O O O O Hf Hf O Hf Hf O O Hf O O O Hf O O O O O O O Hf O Hf O O O O O Hf Hf O O O Hf Hf Hf O Hf O Hf O O O Hf O Hf O O O O O Hf O O O O O Hf O O Hf O Hf O O O Hf O O Hf Hf O O Ge O Ge O Rb Rb O O", "tags": "110011000000110100011000011101011011011011000001000010111000010101010111122221121222212121222121212221222112111121121212212111122212111111112212111111111", "positions_angstrom": [[0.77, 5.555, 12.109], [2.803, 4.633, 10.016], [2.245, 6.961, 6.021], [9.739, 0.756, 5.234], [1.212, 0.695, 11.632], [6.594, 10.336, 10.467], [4.377, 3.445, 6.802], [8.325, 4.834, 6.582], [2.793, 5.748, 6.949], [3.972, 4.904, 6.17], [1.731, 2.239, 8.872], [9.006, 8.667, 5.562], [2.969, 0.594, 11.423], [2.667, 9.379, 11.588], [6.05, 4.673, 8.81], [7.514, 0.481, 11.637], [5.438, 9.182, 6.638], [8.047, 7.608, 6.359], [8.058, 1.578, 7.005], [2.917, 2.308, 11.21], [3.481, 7.102, 10.797], [2.16, 9.079, 7.771], [0.265, 2.458, 6.811], [9.608, 6.411, 8.593], [4.755, 3.789, 8.362], [7.095, 3.952, 9.841], [2.339, 7.261, 13.11], [0.117, 10.033, 11.378], [3.973, 8.956, 5.963], [8.826, 4.291, 11.883], [6.451, 1.424, 6.882], [9.091, 0.144, 11.431], [3.62, 5.154, 12.522], [10.213, 9.863, 7.441], [10.18, 4.84, 11.143], [0.493, 3.576, 10.584], [1.187, 9.284, 5.364], [5.36, 5.841, 9.669], [4.991, 4.668, 13.285], [9.506, 5.06, 7.695], [9.593, 5.968, 10.138], [2.124, 5.56, 13.013], [5.422, 9.258, 8.281], [1.712, 4.614, 7.421], [3.032, 2.526, 6.688], [6.487, 8.022, 6.232], [5.645, 2.652, 6.17], [3.723, 5.948, 9.719], [9.346, 2.083, 6.145], [3.34, 6.514, 8.262], [2.411, 8.58, 6.235], [6.914, 4.845, 7.429], [3.957, 0.632, 12.756], [8.411, 7.38, 7.968], [0.37, 9.397, 9.909], [0.022, 8.876, 12.582], [2.052, 3.172, 10.195], [0.404, 7.352, 8.364], [8.251, 6.157, 5.645], [1.647, 2.975, 7.443], [6.047, 0.08, 6.079], [3.437, 8.09, 12.043], [5.942, 1.275, 8.415], [7.357, 3.686, 11.413], [10.173, 9.781, 5.82], [5.411, 0.036, 9.341], [8.738, 3.546, 5.661], [4.004, 0.319, 10.069], [0.667, 8.96, 8.385], [4.69, 3.23, 13.906], [8.362, 8.494, 16.734], [4.722, 8.361, 12.967], [2.241, 1.747, 15.02], [1.673, 4.311, 21.026], [8.67, 4.305, 21.033], [-0.079, 0.169, 20.735], [-0.074, 6.894, 22.128], [7.047, 8.275, 18.308], [5.382, 9.273, 18.804], [6.924, 5.42, 20.748], [5.17, 10.168, 13.868], [6.924, 0.171, 20.742], [5.175, 5.751, 22.559], [-0.095, 2.891, 20.544], [3.422, 1.641, 22.128], [6.002, 6.677, 17.317], [1.671, 0.501, 22.545], [3.723, 3.553, 16.54], [5.17, 2.939, 22.512], [0.309, 9.541, 17.633], [1.681, 8.194, 22.491], [3.44, 8.143, 20.539], [-0.083, 1.643, 22.127], [3.046, 10.126, 17.305], [3.431, 6.896, 22.127], [0.209, 7.105, 14.846], [8.677, 8.192, 22.505], [8.294, 6.7, 18.686], [1.677, 5.754, 22.551], [1.664, 2.941, 22.494], [5.176, 9.556, 21.023], [10.024, 7.851, 18.443], [8.673, 0.496, 22.552], [3.426, 0.171, 20.733], [5.181, 8.193, 22.502], [9.007, -0.075, 17.038], [4.907, -0.027, 17.257], [5.176, 4.305, 21.035], [4.868, 1.057, 15.406], [3.347, 2.99, 18.398], [1.739, 4.148, 18.942], [6.92, 5.107, 18.295], [5.168, 0.496, 22.55], [5.273, 8.966, 15.654], [1.799, 4.782, 14.342], [6.92, 1.642, 22.135], [1.953, 9.456, 14.783], [8.672, 9.555, 21.026], [4.975, 1.658, 18.394], [8.679, 5.749, 22.556], [3.43, 2.892, 20.546], [10.092, 0.608, 15.589], [3.428, 5.418, 20.743], [1.509, 0.322, 16.295], [9.1, 1.628, 18.196], [5.193, 4.316, 18.961], [6.945, 3.554, 17.091], [8.664, 2.939, 22.51], [6.918, 2.889, 20.55], [1.674, 9.56, 21.019], [8.584, 9.446, 19.0], [-0.078, 5.417, 20.742], [4.788, 7.016, 15.771], [1.624, 1.879, 17.826], [0.022, 3.16, 18.285], [8.594, 4.047, 18.958], [6.971, 10.387, 13.063], [5.434, 5.808, 14.354], [1.159, 5.746, 16.071], [3.012, 6.552, 16.144], [-0.08, 8.142, 20.542], [6.928, 6.896, 22.134], [7.095, 2.151, 18.419], [6.93, 8.14, 20.544], [7.376, 2.106, 11.711], [3.789, 2.476, 15.172], [0.068, 4.144, 16.596], [1.019, 8.342, 13.925], [0.763, 6.603, 17.799], [-0.038, 2.518, 13.7], [8.04, 7.501, 13.715], [7.013, 0.457, 17.241], [6.236, 4.482, 12.263]]}, "run_times": ["melt and quench of 2 cells with the learned potential PET-MAD, 64 runs (153 atoms): 1,929 to 5,661 s each on 4 vCPUs (AMD EPYC, Intel Xeon).", "r²SCAN relaxation, 128 runs (153 atoms): 96 to 841 s each on 16 vCPUs (AMD EPYC, Intel Xeon).", "HSE06 single point, 4 runs (153 atoms): 446 to 728 s each on 16 vCPUs (AMD EPYC, Intel Xeon)."]}